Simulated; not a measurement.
{"formula": "GdRh", "space_group": "Pm-3m", "property": "relaxed structure and ground state", "method": {"name": "BEEF-vdW", "program": "VASP 6.6.1", "in_general": "The crystal is relaxed with density functional theory in VASP, a plane-wave PAW code, using BEEF-vdW, a nonlocal van der Waals functional that was trained on molecules, solids and surfaces, with spin. DFT starts from a learned potential's guess (PET-MAD or PET-OMat) where that lies near the starting structure, and from the starting structure too where the guess goes far. A few collinear magnetic orders are tried wherever a moment survives, and the relaxation keeps the starting symmetry unless such an order lowers it. All this is at 0 K, for perfectly ordered crystals, without zero-point energy, spin–orbit coupling or a Hubbard U. VASP gives the energies, forces and stresses, and our own optimiser moves the atoms and the cell, with the stress corrected for the finite cutoff."}, "caution": "Some of these results are doubtful; see the notes after them.", "values": {"volume_Å3_per_atom": 21.24, "density_g_per_cm3": 10.17, "formation_energy_eV_per_atom": -0.807, "band_gap_eV": 0.0, "magnetic_order": "ferromagnetic", "net_spin_moment_μB_per_formula_unit": 7.0, "largest_atomic_spin_moment_μB": 6.97}, "structure": {"cell": {"a": 3.489}, "sites": [["Gd", "1a", 0, 0, 0], ["Rh", "1b", 0.5, 0.5, 0.5]], "relaxed_in": "BEEF-vdW", "starting_structure": "a measured one from the Crystallography Open Database", "before_relaxation": {"space_group": "Pm-3m", "cell": {"a": 3.435}, "sites": [["Gd", "1a", 0, 0, 0], ["Rh", "1b", 0.5, 0.5, 0.5]]}}, "measured": ["Measured at an unlisted temperature: a = 3.435 Å (Zeitschrift für Metallkunde 64, 197, 1973; COD 1523669). The relaxed volume is 4.8% larger."], "notes_on_the_results": {"notes": ["Relaxed GdRh: space group Pm-3m, 2 atoms in the primitive cell, 21.24 Å³ per atom, 10.17 g/cm³", "Neighbours: Gd has 8 Rh at 3.02 Å and 6 Gd at 3.49 Å. Rh has 8 Gd at 3.02 Å and 6 Rh at 3.49 Å.", "Formation energy: −0.807 eV per atom, from hcp Gd (space group P6_3/mmc, antiferromagnetic in BEEF-vdW, unlike the real metal) and fcc Rh (space group Fm-3m).", "Magnetism: undecided, since the lowest states are too close to rank with confidence. One has opposed spins and no net moment, and the results here are for another, which is ferromagnetic, with a net moment of 7.00 μB per formula unit (μ₀M = 1.922 T). The moments within atomic spheres, whose radii are about 0.4 of each atom's shortest bond and so grow with it, are Gd 6.97, Rh −0.10 μB.", "This is the lowest state found from four collinear starts. On the structure relaxed from parallel spins, rougher runs with fewer k-points give the states these energies in meV per Gd, by the share of Gd–Gd pairs that are opposed: 2/3 at 3.49 Å, −1.2; 1/3 at 3.49 Å, −0.2; parallel, 0; all at 3.49 Å, +5.3. With each relaxed and with the full k-points, the best other state lies 1.5 meV per Gd higher.", "Band gap (BEEF-vdW): none, so it is a metal. The density of states at the Fermi level, averaged over about 0.1 eV, is 0.58 per eV per atom. Its spin polarisation is 4%, in favour of the minority spin."]}, "run_times": {"this_calculation": ["VASP, BEEF-vdW single point, 6 runs (spin-polarised, light settings): from 25 s (2 atoms, 108 k-points) to 99 s (4 atoms, 512 k-points) on 16 vCPUs, summing to 5.7 min.", "The learned potential PET-OMat, finite-difference Hessian to precondition DFT's relaxation, 3 runs: from 9 s (2 atoms) to 12 s (4 atoms) on 4 vCPUs (AMD EPYC), summing to 32 s.", "VASP, BEEF-vdW relaxation, 3 runs (spin-polarised, 3 steps): from 91 s (2 atoms, 1,024 k-points) to 9.1 min (4 atoms, 1,458 k-points) on 16 vCPUs, summing to 14 min.", "VASP, BEEF-vdW single point with band energies (2 atoms, 2,916 k-points, bands at 118 k-points, spin-polarised): 87 s on 16 vCPUs (AMD EPYC).", "Together these used 5.6 vCPU-hours."]}}